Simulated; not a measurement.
{"formula": "Cs6BrCl5", "space_group": "C2/m", "property": "spin–orbit splittings at the band edges", "method": {"name": "r²SCAN with spin–orbit coupling", "program": "dft", "known_error": "In our tests on 11 semiconductors with no atom heavier than tellurium, r²SCAN's split-off energies were typically 5% under the measured ones (in Carrier and Wei, arXiv:cond-mat/0403409), while its gaps are usually too narrow, and its spin splittings have had only one test against measurement (Sakano et al., arXiv:1205.3005)."}, "notes": ["The bands, and so the gap, were made self-consistent with spin–orbit coupling, with no atom moved.", "The crystal has an inversion, which with time reversal keeps every level twofold, so no band's spins are split.", "Coordinates of k are in the reciprocal axes of the conventional cell.", "The remaining notes are on the crystal's structure and ground state.", "The gap of a halide in r²SCAN+rVV10 is typically 25 to 35% too narrow, by our tests."], "values": {"r²SCAN_gap_without_the_coupling_eV": 5.31, "r²SCAN_gap_with_the_coupling_eV": 5.21, "valence_top_at": "near k = (0.67, 0, −0.33)", "conduction_bottom_at": "Γ", "valence_spin_splitting_meV": 0, "valence_spin_splitting_coefficient_α_eV_Å": 0, "conduction_spin_splitting_meV": 0, "conduction_spin_splitting_coefficient_α_eV_Å": 0}, "structure": {"cell": {"a": 8.542, "b": 14.794, "c": 8.54, "beta": 109.5}, "sites": [["Cs", "4i", 0.257, 0, 0.7467], ["Cs", "8j", 0.2443, 0.3294, 0.7455], ["Br", "2a", 0, 0, 0], ["Cl", "2d", 0, 0.5, 0.5], ["Cl", "4g", 0, 0.3325, 0], ["Cl", "4h", 0, 0.1637, 0.5]], "relaxed_in": "r²SCAN+rVV10", "starting_structure": "a calculated one from the Alexandria database"}, "ground_state": {"method": "r²SCAN+rVV10", "program": "dft", "energy_above_hull_meV_per_atom": 41, "magnetic_order": "none"}, "notes_on_the_results": {"notes": ["Without the coupling, the valence edge at the zone-boundary point k = (0.5, 0.5, −0.5) has three levels within 72 meV. With it, the second pair of levels there lies 56 meV lower than the first, and the third 292 meV lower. The closest fit to one threefold level has a split-off energy of 259 meV. That doesn't count as a value, since without the coupling another level lies only 179 meV beyond them, and may be among those pairs.", "Without the coupling, the conduction edge isn't a threefold level that lies clear of the other bands, so it gets no split-off energy."]}, "run_times": {"this_property": ["r²SCAN single point (12 atoms, 3×3×3 k-mesh): 22 s on 4 vCPUs (Intel Xeon).", "r²SCAN single point (12 atoms, 100 k-points): 4 s on 16 vCPUs (AMD EPYC).", "r²SCAN single point with band energies, 2 runs (12 atoms, 3×3×3 k-mesh): 7 s (bands at 42 k-points) and 9 s (bands at 76 k-points) on 16 vCPUs (AMD EPYC).", "r²SCAN+SOC single point with band energies (12 atoms, 3×3×3 k-mesh, with a search for the band edges over many further k-points): 14 s on 16 vCPUs (Intel Xeon).", "Together these used 11 vCPU-minutes."]}}